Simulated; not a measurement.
{"formula": "SrAg2SiS4", "space_group": "I222", "property": "point defect", "of": {"defect": "F on S's site"}, "method": {"name": "r²SCAN supercell at one k-point, searched from several starting structures in PBEsol, corrected for its size, and set against HSE06's band edges", "program": "VASP 6.6.1, with our DFT code for the band edges and the permittivity, and pydefect 0.10.1 for the correction"}, "notes": ["Charges from +1 to −1 were calculated, in a supercell of 48 atoms whose images lie 10.2 Å apart. There, at one mean-value k-point, away from Γ, VASP relaxed 13 defect structures with PBEsol, and then, with r²SCAN, the best at each charge that the defect held. A relaxation stops, often at its first step in the second functional, once it is predicted to gain under 4 meV more in the first or 8 meV in the second, and that gain is counted. One that runs out of steps may have up to 50 meV left. The size correction (after Kumagai and Oba) uses a static permittivity of 10.4 to 14.7 by axis.", "F₂ is taken as no richer than at 1000 K and 1 bar, and all else is at 0 K.", "The remaining notes are on the crystal's structure and ground state.", "r²SCAN puts Cu's and Ag's filled d levels too high, so such a compound's gap is typically 0.6 to 1.1 eV too narrow, and can close."], "caution": "Some of these results are doubtful; see the notes after them.", "values": {"host_band_gap_eV": 1.71, "stable_charges": [1, -1], "transition_levels": [{"charges": "+1/-1", "above_valence_band_eV": 1.02, "below_conduction_band_eV": 0.68}], "formation_energy_with_fermi_level_at_valence_band_top_eV": {"+1": 0.87, "0": 2.24, "-1": 2.92}, "formation_energy_with_fermi_level_in_mid_gap_eV": 1.72, "growth_for_these_energies": {"favours_the_defect": "most", "chemical_potentials_from_elements_at_0_K_eV": {"F": -4.15, "S": -0.66}, "in_equilibrium_with": ["elemental Ag", "solid Sr₂SiS₄ from the Materials Project", "solid SrSiF₆ (structure by analogy)", "solid SrSi₂S₅ from our own calculations"]}}, "structure": {"cell": {"a": 6.747, "b": 6.841, "c": 7.626}, "sites": [["Ag", "4i", 0, 0, 0.2966], ["Sr", "2b", 0.5, 0, 0], ["Si", "2d", 0, 0.5, 0], ["S", "8k", 0.1827, 0.3164, 0.8422]], "relaxed_in": "r²SCAN", "starting_structure": "a calculated one, made by putting other elements into a structure from the Materials Project or the Crystallography Open Database and relaxing it with the learned potential PET-OMat"}, "ground_state": {"method": "r²SCAN", "program": "our DFT code", "energy_above_hull_meV_per_atom": 0, "magnetic_order": "none"}, "notes_on_the_results": {"notes": ["Aligned by the mean electrostatic potential, HSE06's valence-band top lies 0.43 eV below r²SCAN's, and its conduction-band bottom 0.15 eV above r²SCAN's, whose gap is 1.13 eV with the supercell's settings. Unless it is said below, a deep level stays put while those edges move, so its depth changes by that edge's shift.", "The level (+1/−1) takes more than one electron at once (negative U), and there the charge 0 lies 0.35 eV higher.", "At a charge of +1, it has 1 Si at 1.66 Å, where S had 1 Si at 2.13 Å and 2 Ag at 2.51 to 2.71 Å (of which 2 Ag are now 3.21 to 3.25 Å away), and lies 0.8 Å off the site, and one Ag atom has moved 0.9 Å off its site. At a charge of −1, it has 1 Sr at 2.27 Å and 3 Ag at 2.34 to 2.72 Å, where S had 1 Si at 2.13 Å and 2 Ag at 2.51 to 2.71 Å (of which 1 Si is now 3.22 Å away), and lies 2.1 Å off the site, and one Ag atom has moved 1.6 Å towards the defect's site.", "The following capture's numbers are only for information, and aren't settled, since its level may in truth be shallow. At a charge of 0 the defect can capture an electron from the conduction-band bottom, which frees 1.04 eV. The atoms then rearrange, by 23.1 amu^½ Å in mass-weighted distance, and give 1.25 eV to phonons, which is more than that, so it gives off no light. Of that relaxation, 0.09 eV is the correction for the cell's size, mostly for the ions' polarisation beyond it. The motion and its forces are only those within the cell. An atom moves by 1.5 Å or more, so that distance is too long if a like site lies nearer. By the forces that set off that motion, the phonons' mean energy is 10 meV, and so the Huang–Rhys factor is 124. The two states' parabolas cross 0.01 eV up, which is the classical barrier to capture without light. Any error in HSE06's gap passes into these energies. This capture is at the level (0/−1), 0.67 eV above the valence-band top and 1.04 eV below the conduction-band bottom. That isn't among the levels above, since the state at a charge of 0 misses being stable by 0.35 eV where it comes nearest. In that state, with one unpaired electron and 48% of the atoms' spin on two Ag, it has 1 Si at 1.66 Å, where S had 1 Si at 2.13 Å and 2 Ag at 2.51 to 2.71 Å (of which 2 Ag are now 2.97 to 3.21 Å away), and lies 0.9 Å off the site.", "At a charge of −1 it has moved so far that it is really an interstitial beside a vacancy. Only the nearest neighbours are listed, so longer bonds may be left out."], "on_the_method": {"known_error": "Twenty donors' levels were 0.15 eV from measured ones on average, but the seven deeper than 0.1 eV were 0.4 off and the worst 1.4; formation energies were 0.5 eV off for Schottky and Frenkel pairs, nearly all in halides, and a like calculation of neutral oxygen vacancies was 0.8 eV off."}}, "run_times": {"this_property": ["Our DFT code, r²SCAN single point (8 atoms, 4×4×4 k-mesh): 5 s on 4 vCPUs (AMD EPYC).", "Our DFT code, HSE06 single point (8 atoms, 96 k-points): 4.3 min on 16 vCPUs (AMD EPYC).", "Our DFT code, r²SCAN single point with band energies (8 atoms, 108 k-points, bands at 4 k-points): 11 s on 4 vCPUs (AMD EPYC).", "Our DFT code, r²SCAN DFPT Γ-point phonons, permittivity and Born charges with their ground state (8 atoms, 96 k-points, further k-points of its own for the field's response): 96 s on 4 vCPUs (Intel Xeon Platinum 8488C).", "pydefect, finite-size charge corrections, 13 runs: 2 to 3 s each on 4 vCPUs (AMD EPYC), summing to 32 s.", "Its runs, timed or not, include those on the perfect crystal, and any on an element, but not those behind its hull of competing phases."]}}